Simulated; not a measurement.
{"formula": "BiUTiO6", "space_group": "P-31c", "property": "band gap", "method": {"name": "HSE06, without phonons or spin–orbit coupling", "program": "dft", "known_error": "We have no test on such magnets, and in our tests on four magnetic dioxides of actinides HSE06 missed the measured gap by 0.3 eV on average."}, "notes": ["The least direct gap is taken within one spin.", "Spin–orbit coupling, which is left out, may narrow this gap.", "In our tests on 266 insulators with bismuth, it took 0.45 eV off the gap in the median, and up to 1.7.", "HSE06's band edges were sought on its k-mesh, at points where the ground state's bands lie at or near their edges, and where its own levels pointed to a narrower gap. So a place that symmetry doesn't fix is usually taken from those bands, and is only rough.", "Coordinates of k are in the reciprocal axes of the conventional cell.", "The remaining notes are on the crystal's structure and ground state.", "The ground state's moments on uranium are the spins alone, without the orbital moments that spin–orbit coupling brings. The real moments on uranium, and their order, may be quite different, or they may vanish.", "r²SCAN+U can choose the wrong magnetic order, or give one to a crystal that really has none."], "caution": "The crystal's structure or ground state is in some doubt; see the notes after the results.", "structure": {"cell": {"a": 5.498, "c": 9.644}, "sites": [["Bi", "2b", 0, 0, 0], ["U", "2c", "1/3", "2/3", 0.25], ["Ti", "2d", "2/3", "1/3", 0.25], ["O", "12i", 0.0235, 0.3717, 0.6393]], "relaxed_in": "r²SCAN+U (U = 1 eV on uranium and 1.4 eV on Ti)", "starting_structure": "a calculated one from the Alexandria database"}, "values": {"band_gap_eV": 3.0, "gap_type": "indirect", "valence_top_at": "Γ", "conduction_bottom_at": "near k = (0.65, −0.31, 0.34)", "least_direct_gap_eV": 3.16, "least_direct_gap_at": "near k = (0.65, −0.31, 0.34)", "band_gap_with_spin_orbit_eV": null, "sizes_of_the_largest_moments_within_atomic_spheres_μB": {"U": 0.88}}, "ground_state": {"method": "r²SCAN+U", "program": "dft", "energy_above_hull_meV_per_atom": 49, "band_gap_eV": 1.99, "band_gap_with_spin_orbit_eV": 1.61, "magnetic_order": "ferromagnetic", "kind_of_order_is_decided_in_this_method": false}, "notes_on_the_results": {"notes": ["Both edges belong to the majority spin.", "HSE06 with spin–orbit coupling isn't set up here for magnets. The change that the coupling makes in r²SCAN+U would leave a gap of 2.62 eV, but what it does to this partly filled shell there needn't hold in HSE06.", "The remaining notes are on the crystal's structure and ground state.", "The magnetic order is undecided, since the lowest states are too close to rank with confidence.", "The gap depends on the order: in r²SCAN+U and on the same k-points, another state, with opposed spins and no net moment, has a gap that is 0.07 eV wider."]}, "run_times": {"this_property": ["HSE06 single point with band energies, 2 runs (18 atoms, 48 k-points, bands at 4 k-points, spin-polarised): 99 s to 5.7 min each on 16 vCPUs.", "PBEsol+U single point, 2 runs (18 atoms, 12 k-points, spin-polarised): 13 s each on 4 vCPUs (Intel Xeon).", "PBEsol+U search for the lowest filling of the orbitals (18 atoms, 12 k-points, spin-polarised, light settings): 24 s on 4 vCPUs (Intel Xeon).", "Together these used 2.0 vCPU-hours."]}}